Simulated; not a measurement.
{"formula": "Cs2Hg3Ge2S8", "space_group": "P-1", "property": "Seebeck coefficient against doping and temperature", "of": {"carriers": "holes"}, "method": {"name": "Boltzmann equation at a constant relaxation time, on r²SCAN's bands with spin–orbit coupling and without rVV10", "program": "The DFT code and BoltzTraP2 26.3.1", "known_error": "In our only tests with gaps over 1 eV in r²SCAN, on three oxides and TiCoSb, whose gaps reach 2.2 eV, it fell short of all 14 measured coefficients, typically by a third. Our checks add no k-points between the lines that a note describes, so a value can occasionally be off by several times what they show, above all where many bands cross near an edge, as in a supercell."}, "notes": ["Each mass is that of one parabolic band with as many holes and the same conductivity or Seebeck coefficient.", "The values without an axis are for grains of all orientations side by side. In so low a symmetry the axes are the conductivity's principal ones, which are found anew at each doping and temperature.", "While one sign of carrier conducts, the coefficient depends on how the relaxation time changes with energy, and not on its length. The second set of values has scattering in proportion to the density of states, which in doped crystals missed measurements by more, nearly always falling short, and sometimes had the wrong sign.", "The highest power factor is sought among the dopings of 10¹⁷ to 10²¹ per cm³ that give the coefficient the carriers' own sign, and leave the Fermi level within 0.5 eV of the gap.", "Doping only moves the Fermi level in the static crystal's bands, which is crude at 10²¹ per cm³. Phonon drag and polarons are left out, and whether the crystal can be so doped or so heated isn't calculated.", "The remaining notes are on the crystal's structure and ground state.", "The gap in r²SCAN+rVV10 is typically 20 to 30% too narrow, by our tests."], "structure": {"cell": {"a": 6.601, "b": 7.812, "c": 9.03, "alpha": 107.9, "beta": 91.8, "gamma": 108.33}, "sites": [["Cs", "2i", 0.3938, 0.5414, 0.7546], ["Hg", "1a", 0, 0, 0], ["Hg", "2i", 0.1929, 0.9265, 0.6171], ["Ge", "2i", 0.2335, 0.8355, 0.2357], ["S", "2i", -0.0007, 0.7037, 0.0122], ["S", "2i", 0.1663, 0.647, 0.3815], ["S", "2i", 0.2159, 0.1187, 0.3722], ["S", "2i", 0.4487, 0.1372, 0.8488]], "relaxed_in": "r²SCAN+rVV10", "starting_structure": "a calculated one from the Materials Cloud three-dimensional crystals database, as copied in the data set Massive Atomic Diversity"}, "values": {"net_doping_per_cm3": [1e+18, 1e+19, 1e+20, 1e+21], "seebeck_coefficient_microvolt_per_K": {"300 K": [620, 423, 238, 94], "600 K": [721, 523, 327, 140], "900 K": [762, 564, 366, 171]}, "seebeck_coefficient_with_scattering_by_density_of_states_microvolt_per_K": {"300 K": [526, 328, 142, 46], "600 K": [644, 446, 252, 91], "900 K": [705, 507, 310, 126]}, "seebeck_coefficient_by_axis_microvolt_per_K": {"best conducting": {"300 K": [617, 420, 234, 82], "600 K": [711, 512, 316, 128], "900 K": [750, 552, 354, 158]}, "second": {"300 K": [641, 447, 279, 144], "600 K": [766, 568, 371, 174], "900 K": [793, 594, 396, 195]}, "third": {"300 K": [613, 413, 213, 79], "600 K": [707, 509, 315, 145], "900 K": [772, 574, 377, 194]}}, "conductivity_over_relaxation_time_1e18_per_ohm_m_s": {"300 K": [0.015, 0.15, 1.4, 9.9], "600 K": [0.01, 0.099, 0.97, 8.0], "900 K": [0.0074, 0.074, 0.73, 6.3]}, "conductivity_over_relaxation_time_by_axis_1e18_per_ohm_m_s": {"best conducting": {"300 K": [0.034, 0.34, 3.1, 21], "600 K": [0.021, 0.21, 2.1, 16], "900 K": [0.015, 0.15, 1.5, 12]}, "second": {"300 K": [0.006, 0.06, 0.57, 6.0], "600 K": [0.0057, 0.057, 0.57, 5.8], "900 K": [0.0051, 0.051, 0.51, 4.8]}, "third": {"300 K": [0.0052, 0.052, 0.46, 2.4], "600 K": [0.0029, 0.029, 0.28, 2.1], "900 K": [0.0021, 0.021, 0.21, 1.8]}}, "fermi_level_below_the_valence_band_top_eV": {"300 K": [-0.12, -0.06, 0.01, 0.1], "600 K": [-0.31, -0.19, -0.07, 0.07], "900 K": [-0.53, -0.35, -0.17, 0.03]}, "conductivity_mass_in_electron_masses": {"300 K": [1.9, 1.9, 2.0, 2.8], "600 K": [2.8, 2.8, 2.9, 3.5], "900 K": [3.8, 3.8, 3.9, 4.5]}, "seebeck_mass_in_electron_masses": {"300 K": [2.7, 2.7, 2.9, 3.4], "600 K": [2.9, 2.9, 2.9, 2.8], "900 K": [2.7, 2.7, 2.7, 2.5]}, "highest_power_factor_over_relaxation_time_1e10_W_per_m_K2_s": {"300 K": 10, "600 K": 17, "900 K": 19}, "doping_at_that_power_factor_per_cm3": {"300 K": 4e+20, "600 K": 6e+20, "900 K": 8e+20}, "seebeck_coefficient_at_that_power_factor_microvolt_per_K": {"300 K": 142, "600 K": 180, "900 K": 190}, "gap_of_these_bands_eV": 2.32}, "ground_state": {"method": "r²SCAN+rVV10", "program": "dft", "energy_above_hull_meV_per_atom": 0, "magnetic_order": "none"}, "notes_on_the_results": {"notes": ["The bands have a gap of 2.32 eV, against a gap of 2.31 eV without spin–orbit coupling.", "Within 0.3 eV of their top, the valence bands have maxima at Γ (one valley), at the zone-boundary point k = (0.5, 0, −0.5) (one valley, 0.10 eV lower) and at the zone-boundary point k = (0, 0, 0.5) (one valley, 0.12 eV lower). Here k is in the reciprocal axes of the conventional cell. Valleys with a barrier of under 15 meV between them count as one. Where two bands cross, the interpolation can make the crossing look like a valley.", "The sums count the calculated bands' states within 1.2 eV of the band edges, with BoltzTraP2's limit on the Fermi function's argument (fd._FD_XMAX) set to 60. For the second set, our script finds the mean squared velocity at each energy in bins of 0.005 meV, on up to eight randomly shifted k-meshes.", "BoltzTraP2 interpolated the bands from 1,355 k-points that symmetry leaves distinct, and misses further points near the edges by about 1 meV. The crystal's lattice planes lie up to 8.5 Å apart, so each k-point near a band edge was put on a line of 16 across the zone, at right angles to those planes. As a check, the sums were repeated with lines of half as many, and with a Fourier series that is smoother from one line to the next, each time with other random shifts. That changes the given tables of Seebeck coefficients and conductivities by 1% or less, with a coefficient's size taken as at least 86 μV/K and at most 500."]}, "run_times": {"this_property": ["r²SCAN single point (15 atoms, 24 k-points): 10 s on 4 vCPUs (AMD EPYC).", "r²SCAN single point (15 atoms, 100 k-points): 13 s on 16 vCPUs (AMD EPYC).", "r²SCAN single point with band energies (15 atoms, 24 k-points, bands at 113 k-points): 16 s on 16 vCPUs (AMD EPYC).", "r²SCAN single point with band energies (15 atoms, 24 k-points, bands at 7 k-points): 12 s on 4 vCPUs (AMD EPYC).", "r²SCAN+SOC single point with band energies, 3 runs (15 atoms, 24 k-points): from 32 s (bands at 43 k-points) to 95 s (bands at 185 k-points) on 16 vCPUs (AMD EPYC), summing to 2.7 min.", "r²SCAN+SOC single point with band energies, 5 runs (15 atoms, 24 k-points): from 1.7 min to 4.5 min (both of those: bands at 223 k-points) on 16 vCPUs (Intel Xeon), summing to 15 min.", "BoltzTraP2, band interpolation and Boltzmann transport, 3 runs (15 atoms, 14 bands): from 13 s (679 irreducible k-points) to 19 s (1,355 irreducible k-points) on 4 vCPUs (AMD EPYC), summing to 49 s.", "BoltzTraP2, band interpolation and search for valleys (15 atoms, 14 bands, 247 irreducible k-points): 3 s on 4 vCPUs (Intel Xeon).", "Together these used 5.0 vCPU-hours."]}}